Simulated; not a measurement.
{"formula": "Sc(TeO3)F", "space_group": "Pnna", "property": "point defect", "of": {"defect": "interstitial H"}, "method": {"name": "r²SCAN supercell at one k-point, searched from several starting structures in PBEsol, relaxed in VASP, given its energies by single points in our DFT code, corrected for its size, and set against HSE06's band edges", "program": "VASP 6.6.1 for the supercells' structures, with our DFT code for their energies, our DFT code for the band edges and the permittivity, and pydefect 0.10.1 for the correction", "known_error": "This sort of defect wasn't checked systematically, but donors' levels deeper than 0.1 eV were 0.4 eV from measured ones on average, and anion vacancies' 0.6 eV; formation energies were 0.5 eV off for Schottky and Frenkel pairs, nearly all in halides, and a like calculation of neutral oxygen vacancies was 0.8 eV off. All those tests but the oxygen vacancies' had VASP's energies for the supercells, and not our DFT code's. The cells weren't relaxed again in our DFT code, which would usually change the energies only slightly. A capture's relaxation and emission peak are more sensitive to that."}, "notes": ["The remaining notes are on the crystal's structure and ground state.", "The gap in r²SCAN is typically 20 to 30% too narrow, by our tests."], "caution": "Some of these results are doubtful; see the notes after them.", "values": {"host_band_gap_eV": 4.59, "stable_charges": [1, 0, -1], "transition_levels": [{"charges": "+1/0", "above_valence_band_eV": 3.2, "below_conduction_band_eV": 1.4}, {"charges": "0/-1", "above_valence_band_eV": 3.28, "below_conduction_band_eV": 1.31}], "formation_energy_with_fermi_level_at_valence_band_top_eV": {"+1": -1.49, "0": 1.71, "-1": 4.99}, "formation_energy_with_fermi_level_in_mid_gap_eV": 0.81, "growth_for_these_energies": {"favours_the_defect": "most", "chemical_potentials_from_elements_at_0_K_eV": {"H": -0.73}, "in_equilibrium_with": ["elemental Te", "solid ScOF from the Materials Project", "solid H₂O from the Materials Project"]}, "unpaired_electrons": {"+1": 0, "0": 1, "-1": 0}, "capture_of_a_carrier": {"charge_before": 0, "captures": "hole", "zero_phonon_line_eV": 3.2, "relaxation_energy_eV": 1.63, "mean_phonon_energy_meV": 51, "huang_rhys_factor": 31.9, "classical_barrier_to_nonradiative_capture_eV": 0.38, "emission_peak_if_radiative_eV": 1.57, "emission_width_at_300_K_eV": 0.78}}, "structure": {"cell": {"a": 5.796, "b": 22.125, "c": 5.538}, "sites": [["Sc", "4c", 0.25, 0, 0.1776], ["Sc", "4d", 0.072, 0.25, 0.25], ["Te", "8e", 0.2067, 0.6076, 0.8046], ["O", "8e", 0.0455, 0.1606, 0.3508], ["O", "8e", 0.0561, 0.5505, 0.5948], ["O", "8e", 0.1367, 0.5608, 0.0749], ["F", "8e", 0.1849, 0.7315, 0.5019]], "relaxed_in": "r²SCAN", "starting_structure": "a measured one from the Crystallography Open Database"}, "ground_state": {"method": "r²SCAN", "program": "our DFT code", "energy_above_hull_meV_per_atom": 0, "magnetic_order": "none"}, "notes_on_the_results": {"notes": ["Charges from +1 to −1 were calculated, in a supercell of 192 atoms whose images lie 11.6 Å apart. There, at one mean-value k-point, away from Γ, VASP relaxed twelve defect structures with PBEsol, and then, with r²SCAN, the best at each charge that the defect held. A relaxation stops, often at its first step in the second functional, once it is predicted to gain under 4 meV more in the first or 8 meV in the second, and that gain is counted. One that runs out of steps may have up to 50 meV left. The size correction (after Kumagai and Oba) uses a static permittivity taken as 11.1 to 14.3 by axis. In our DFT code's perturbation theory with r²SCAN a polar vibration is too near zero in frequency to fix the permittivity, and that vibration is taken as real and very soft.", "Aligned by the mean electrostatic potential, HSE06's valence-band top lies 0.50 eV below r²SCAN's, and its conduction-band bottom 0.38 eV above r²SCAN's, whose gap is 3.72 eV with the supercell's settings. These values leave out spin–orbit coupling, which narrows the ground state's gap by 0.02 eV. Unless it is said below, a deep level stays put while those edges move, so its depth changes by that edge's shift.", "The formation energies and levels are from single points in our DFT code with r²SCAN, at the same k-point, on the structures that VASP relaxed: the perfect cell's and the defect's at charges of +1, 0 and −1. The elements' energies are our DFT code's too, as the chemical potentials are. The structures, the spins, the orbitals that decide which states count and the relaxation that follows a capture are VASP's. So are r²SCAN's own gap and band edges above, and the energy by which the perfect crystal traps a carrier, which therefore compares only roughly with the energies here.", "At a charge of +1, it has 1 O at 0.99 Å. At a charge of 0, with one unpaired electron and 60% of the atoms' spin on one Te, it has 1 O at 0.97 Å. At a charge of −1, it has 1 Te at 1.69 Å.", "From H₂ gas at 1000 K and 1 bar, whatever else that would form, H⁺ costs −1.51 eV with the Fermi level at the valence-band top.", "At a charge of 0 the defect can capture a hole from the valence-band top, which frees 3.20 eV. The atoms then move, by 5.2 amu^½ Å in mass-weighted distance, and give 1.63 eV to phonons, so the emission peaks at 1.57 eV. Of that relaxation, 0.20 eV is the correction for the cell's size, mostly for the ions' polarisation beyond it. The motion and its forces are only those within the cell. By the forces that set off that motion, the phonons' mean energy is 51 meV, and so the Huang–Rhys factor is 32. That makes the band 0.68 eV wide at half its height in the cold, and 0.78 eV at 300 K. The two states' parabolas cross 0.38 eV up, which is the classical barrier to capture without light. Any error in HSE06's gap passes into these energies. Stiff modes rule the phonons' mean energy, so the Huang–Rhys factor is a lower bound. The hole is taken from its band's edge, though by this method it first traps itself in this crystal, by 0.59 eV, which would lower the zero-phonon line by as much. In our tests in GaN, this method's emission peaks were 0.15 to 0.9 eV too low.", "F₂, H₂ and O₂ are taken as no richer than at 1000 K and 1 bar, and all else is at 0 K. Steam and hydrogen's other gaseous compounds are counted only as solids at 0 K, so in a crystal that hydrogen reduces easily the true formation energy is higher. With the Fermi level less than 1.49 eV above the valence-band top its energy is below zero, so it would form until it had pushed the Fermi level back.", "The charge 0 is stable by only 0.04 eV, which is within this method's error, so it may not be stable at all. Only its likeliest places were calculated, so a lower one may have been missed. Only the nearest neighbours are listed, so longer bonds may be left out. HSE06 often makes so wide a gap too narrow, by a few tenths of an eV or, in the widest, by over 2 eV, so levels may lie further from one edge or both than is given, and one just inside the true gap may be missed. The edges' error also passes into the formation energies of charged states, and of those with a shallow or localised carrier."]}, "run_times": {"this_property": ["Our DFT code, r²SCAN single point (48 atoms, 18 k-points): 24 s on 4 vCPUs (Intel Xeon).", "Our DFT code, HSE06 single point with band energies (48 atoms, 12 k-points, bands at 1 k-point): 3.4 min on 32 vCPUs (Intel Xeon).", "Our DFT code, r²SCAN single point with band energies (48 atoms, 30 k-points, bands at 4 k-points): 24 s on 16 vCPUs (Intel Xeon).", "Our DFT code, r²SCAN DFPT Γ-point phonons, permittivity and Born charges with their ground state (48 atoms, 18 k-points, further k-points of its own for the field's response): 3.6 min on 16 vCPUs (AMD EPYC).", "pydefect, finite-size charge corrections, 14 runs: 2 to 4 s each on 4 vCPUs, summing to 39 s.", "Our DFT code, r²SCAN single point, 3 runs (1 k-point): from 5.0 min (192 atoms) to 6.3 min (193 atoms, charged cell) on 4 vCPUs (Intel Xeon), summing to 17 min.", "Our DFT code, r²SCAN single point (193 atoms, 1 k-point, spin-polarised): 1.9 min on 16 vCPUs (Intel Xeon).", "Its runs, timed or not, include those on the perfect crystal, and any on an element, but not those behind its hull of competing phases."]}}